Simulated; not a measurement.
{"formula": "C9H10EuN3O9", "space_group": "P-1", "property": "refractive index and optical absorption", "method": {"name": "r²SCAN+rVV10 by independent particles, moved to HSE06's gap, without excitons, local fields, phonons or spin–orbit coupling", "program": "dft", "known_error": "We have no test on magnets, and in our tests on 54 other crystals with direct gaps over 1.2 eV, it missed the refractive index measured below the gap by 3% on average."}, "notes": ["Spin–orbit coupling, which is left out, splits a partly filled f shell, and may change the gap and this spectrum markedly.", "The onsets share the error of HSE06's gap. We have no test on trivalent europium, whose empty 4f level may set the gap, and in our tests on three chalcogenides of divalent europium, whose gaps start from 4f levels, HSE06 was 1 to 1.5 eV narrower than the measured gap.", "Coordinates of k are in the reciprocal axes of the conventional cell.", "The remaining notes are on the crystal's structure and ground state.", "r²SCAN puts Eu's filled 4f levels too high, which narrows the gap of a compound of divalent Eu or closes it, and its volume can be 5% too small. It also binds trivalent Eu too weakly, by about 0.6 eV for each Eu atom beyond its usual error, in our test against measurement.", "Beside the open 4f shell of trivalent Ce, Eu or Yb, the gap in r²SCAN+rVV10 usually opens at the 4f levels, and was 4 to 8 times too narrow in our tests on five oxides.", "r²SCAN+rVV10 can choose the wrong magnetic order, or give one to a crystal that really has none."], "caution": "Some of these results are doubtful; see the notes after them.", "structure": {"cell": {"a": 7.995, "b": 9.111, "c": 10.081, "alpha": 66.05, "beta": 73.41, "gamma": 81.64}, "sites": [["Eu", "2i", 0.1199, 0.4428, 0.2049], ["C", "2i", 0.0263, 0.5887, 0.4562], ["C", "2i", 0.0659, 0.7833, 0.8888], ["C", "2i", 0.1822, 0.9175, 0.8449], ["C", "2i", 0.223, 0.9513, 0.9575], ["C", "2i", 0.2509, 1.0043, 0.6937], ["C", "2i", 0.3312, 0.0735, 0.9225], ["C", "2i", 0.3663, 0.1236, 0.6577], ["C", "2i", 0.4054, 0.1572, 0.7697], ["C", "2i", 0.4776, 0.4652, 0.9491], ["O", "2i", -0.0115, 0.786, 0.794], ["O", "2i", 0.013, 0.3222, 0.4705], ["O", "2i", 0.0493, 0.671, 0.0155], ["O", "2i", 0.1041, 0.6299, 0.3211], ["O", "2i", 0.1812, 0.9573, 0.367], ["O", "2i", 0.1958, 0.5094, 0.7264], ["O", "2i", 0.321, 0.4359, 0.9728], ["O", "2i", 0.3394, 0.2293, 0.2857], ["O", "2i", 0.3983, 0.5568, 0.1506], ["N", "2i", 0.4478, 0.6864, 0.4555], ["N", "2i", 0.4603, 0.2239, 0.5215], ["N", "2i", 0.4791, 0.7239, 0.3079], ["H", "2i", 0.0944, 0.0296, 0.319], ["H", "2i", 0.1218, 0.8574, 0.4314], ["H", "2i", 0.1648, 0.8794, 0.0741], ["H", "2i", 0.2197, 0.9778, 0.608], ["H", "2i", 0.2516, 0.4694, 0.8099], ["H", "2i", 0.2812, 0.5696, 0.6348], ["H", "2i", 0.3007, 0.1185, 0.3268], ["H", "2i", 0.3578, 0.1021, 1.0087], ["H", "2i", 0.3973, 0.2348, 0.3578], ["H", "2i", 0.421, 0.6637, 0.267]], "relaxed_in": "r²SCAN+rVV10", "starting_structure": "a measured one from the Crystallography Open Database"}, "values": {"refractive_index_at_long_wavelengths": 1.69, "electronic_permittivity": 2.86, "refractive_index_at_589_nm": 1.74, "refractive_index_at_589_nm_by_polarisation": {"at 46° from a": 1.54, "at 20° from c": 1.79, "at 56° from a": 1.87}, "birefringence_at_long_wavelengths": 0.295, "birefringence_at_589_nm": 0.329, "abbe_number": null, "onset_of_direct_absorption_at_1_per_μm_eV": 2.51, "onset_above_band_gap_eV": 0.08, "onset_of_direct_absorption_at_10_per_μm_eV": 5.64, "direct_absorption_at_589_nm_per_μm": 0, "efficiency_of_an_ideal_solar_cell_0.5_μm_thick_by_direct_absorption_percent": 9.7}, "ground_state": {"method": "r²SCAN+rVV10", "program": "dft", "energy_above_hull_meV_per_atom": 159, "magnetic_order": "ferromagnetic", "kind_of_order_is_decided_in_this_method": false}, "notes_on_the_results": {"notes": ["Every transition is moved up by 2.09 eV, which makes the least direct gap 2.43 eV, as in HSE06. That is also its band gap, to within 0.02 eV.", "The transition across r²SCAN+rVV10's least direct gap, at the zone-boundary point k = (0.5, 0, 0.5), is forbidden or nearly so: its Kane energy 2|p|²/m is under 0.01 eV. No transition at that point up to 3.0 eV higher has a mean Kane energy of 1 eV.", "Some polarisation reaches 1 per μm at 2.47 eV, and each has done so by 3.32 eV. But they don't all reach it at once until 3.50 eV.", "Up to 9 eV, the mean ε₂, smoothed by 0.1 eV, has 5 peaks, of which the lowest in energy and the most prominent are 0.26 at 3.0 eV, 3.1 at 6.1 eV, 3.0 at 6.7 eV and 1.7 at 7.8 eV.", "The mean index rises by 0.0470 from 656 to 486 nm, for an Abbe number of 15.7, which doesn't count, since the crystal absorbs at or near those wavelengths.", "Sunlight (AM1.5G) offers 7.2 mA/cm² above the band gap of 2.42 eV, of which a film 500 nm thick on a mirror, with no reflection at its front, absorbs 5.0. With only the radiative loss of a perfect absorber with that gap, a film's efficiency would be 9.7%. That is as uncertain as the absorption near the edge.", "The shift exceeds the gap that it corrects, so the strength of the absorption near the edge is uncertain. Where that absorption is strong, the index is uncertain too, even at long wavelengths. In a magnet one shift for all transitions is crude, and those within an ion's own shell, which colour many such crystals, are missing. Local fields would lower the index and the absorption most for light polarised perpendicular to its layers. In our tests on four layered semiconductors, that index less the one within the layers was 0.2 to 0.6 too high, so a large birefringence may be half the real one, and a small one many times too small or of the wrong sign. r²SCAN+rVV10 misplaces the f levels of Eu, so the transitions from or to them are unreliable.", "The remaining notes are on the crystal's structure and ground state.", "Its Eu has a moment of about 6 μB, which marks it as trivalent, or nearly so. The real trivalent ion has no moment in its ground state, since its orbital moment, which is left out here, cancels its spin. r²SCAN+rVV10 also puts its one empty majority-spin 4f level at or just above the Fermi level, which closes any real gap or makes it far too narrow.", "The magnetic order is undecided, since the lowest states are too close to rank with confidence."]}, "run_times": {"this_property": ["HSE06 single point with band energies (64 atoms, 12 k-points, bands at 7 k-points, spin-polarised): 89 s on 32 vCPUs (AMD EPYC).", "r²SCAN+rVV10 single point with independent-particle optics (64 atoms, 60 k-points, 317 bands, k·p interpolation between the k-points, spin-polarised): 3.5 min on 16 vCPUs (AMD EPYC).", "r²SCAN+rVV10 single point with independent-particle optics (64 atoms, 60 k-points, 1 k-point for the optics, 95 empty bands, spin-polarised): 4.9 min on 16 vCPUs (AMD EPYC).", "Together these used 3.0 vCPU-hours."]}}